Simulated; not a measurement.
{"formula": "RuAsTe", "space_group": "P2_1/c", "property": "point defect", "of": {"defect": "Sb on Te's site"}, "method": {"name": "HSE06 supercell at one k-point, with the atoms held where r²SCAN left them after a search in PBEsol, and corrected for its size", "program": "VASP 6.6.1, with our DFT code for the band gap and the permittivities, and pydefect 0.10.1 for the correction"}, "notes": ["Charges from +1 to −1 were calculated, in a supercell of 48 atoms whose images lie 9.5 Å apart. There, at one mean-value k-point, away from Γ, VASP relaxed ten defect structures with PBEsol, and then, with r²SCAN, the best at each charge that the defect held. A relaxation stops, often at its first step in the second functional, once it is predicted to gain under 4 meV more in the first or 8 meV in the second, and that gain is counted. One that runs out of steps may have up to 50 meV left. The size correction (after Kumagai and Oba) uses a static permittivity of 23 to 28 by axis.", "This method has missed carriers that trap themselves on low-spin Co in its oxides, so it may miss one on Ru here, and a level near a band edge may in truth be deeper.", "Each charge's spin was chosen at a k-point that splits degenerate levels, and in PBEsol unless another came close there, so a higher one may be the true one. Only the nearest neighbours are listed, so longer bonds may be left out."], "caution": "Some of these results are doubtful; see the notes after them.", "structure": {"cell": {"a": 6.396, "b": 6.327, "c": 6.439, "beta": 113.39}, "sites": [["Ru", "4e", 0.215, 0.009, 0.2056], ["As", "4e", 0.1462, 0.1436, 0.8309], ["Te", "4e", 0.344, 0.6247, 0.134]], "relaxed_in": "r²SCAN", "starting_structure": "a calculated one from the Materials Project"}, "values": {"host_band_gap_eV": 1.64, "stable_charges": [0, -1], "further_charges_may_be_stable": true, "transition_levels": [{"charges": "0/-1", "above_valence_band_eV": null, "below_conduction_band_eV": null}]}, "ground_state": {"method": "r²SCAN", "program": "our DFT code", "energy_above_hull_meV_per_atom": 0, "magnetic_order": "none"}, "notes_on_the_results": {"notes": ["VASP then ran HSE06 on three of the defect's structures and on the perfect cell, with the atoms held. Those are the states that were stable in r²SCAN or might become so, and the hybrid hasn't tested any other charge. The valence-band top is the perfect cell's highest level, moved by r²SCAN's step from its k-point to the true top, and the gap of 1.6 eV is HSE06's by our DFT code. These values leave out spin–orbit coupling, which narrows the ground state's gap by 0.04 eV.", "A carrier is widely spread in the hybrid. In so small a cell its exchange with itself and the size correction then make its level too deep, so that isn't settled. In our tests such acceptors came out 0.15 to 0.35 eV deeper than measured.", "A charge of +1 isn't counted, since its last carriers are probably the band's own, which only so small a cell holds near the defect.", "As the Fermi level rises through the gap, the defect's charge seems to go from +1 to 0, then −1. (+1/0) isn't settled, and came out 0.04 eV above the valence-band top and 1.60 eV below the conduction-band bottom. (0/−1) isn't settled, and came out 0.24 eV above the valence-band top and 1.40 eV below the conduction-band bottom.", "Counting from the valence-band top, the study from r²SCAN's energies, in the same gap, has (0/−1) at 0.03 eV.", "At a charge of −1, it has 3 Ru at 2.67 to 2.71 Å and 1 As at 2.67 Å, where Te had 3 Ru at 2.67 to 2.69 Å and 1 As at 2.71 Å. At a charge of 0, with one unpaired electron and 40% of the atoms' spin on two Ru, it has 3 Ru at 2.65 to 2.76 Å and 1 As at 2.67 Å, where Te had 3 Ru at 2.67 to 2.69 Å and 1 As at 2.71 Å. At a charge of +1, with two unpaired electrons and 53% of the atoms' spin on five Ru and one Sb, it has 3 Ru at 2.65 to 2.75 Å and 1 As at 2.71 Å, where Te had 3 Ru at 2.67 to 2.69 Å and 1 As at 2.71 Å.", "At a charge of +1 and 0 a carrier has a wide orbital, which in so small a cell gains up to 0.14 eV too much by exchange with itself, so it may be bound that much less.", "The remaining notes are on the crystal's structure and ground state.", "Without spin–orbit coupling, a narrow gap in r²SCAN of a compound of Sb, Te, Hg or Tl can be too wide as well as too narrow."], "on_the_method": {"known_error": "Only two deep acceptors' levels were checked, which were 0.06 and 0.13 eV deeper than measured."}}, "run_times": {"this_property": ["Our DFT code, r²SCAN single point (12 atoms, 40 k-points): 11 s on 4 vCPUs (Intel Xeon 6975P-C).", "Our DFT code, HSE06 single point with band energies (12 atoms, 72 k-points, bands at 6 k-points): 6.1 min on 16 vCPUs (Intel Xeon).", "Our DFT code, r²SCAN single point with band energies (12 atoms, 80 k-points, bands at 4 k-points): 11 s on 4 vCPUs (Intel Xeon).", "Our DFT code, r²SCAN DFPT Γ-point phonons, permittivity and Born charges with their ground state (12 atoms, 96 k-points, further k-points of its own for the field's response): 6 s on one H100 GPU.", "pydefect, finite-size charge corrections, 12 runs: 2 to 3 s each on 4 vCPUs, summing to 30 s.", "Its runs, timed or not, include those on the perfect crystal, and the semilocal search for the defect's structures."]}}